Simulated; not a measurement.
{"material": "amorphous Ge₂₁P₉Se₇₀", "family": "selector and phase-change alloys", "design": {"base": "Se", "second": "Ge", "second_percent": 21, "third": "P", "third_percent": 9, "fourth": null, "fourth_percent": 0}, "nominal_atomic_percent": {"Ge": 21.0, "P": 9.0, "Se": 70.0}, "method": "One cell of this glass, which learned potentials quenched from the melt and DFT then relaxed. One cell's values scatter about the glass's. The melts were cooled under a load, which was chosen to bring six trial glasses near their measured densities. So fast a quench leaves more disorder than a real glass has, and the composition may really crystallise or unmix. VASP then calculated the cells in r²SCAN+rVV10 at one k-point, without spin. A learned potential proposes how the ions follow a strain or a field, and directions in which it slides are pinned. That can leave one cell's modulus a fifth too high. The moduli are Voigt's averages, an upper bound. Neighbours are counted within 0.4 Å of the sum of their covalent radii but not across four-membered rings, and their means are over the atoms. The mean bond length averages each kind of bond's median. The formation energy is from the elements' crystals and molecules, with no correction. The electrons' responses are plain r²SCAN's. The spectrum is of independent electrons on a finer mesh, with the empty bands raised by HSE06's shift. Tauc's line is fitted where α is 100,000 to 400,000 per cm. The index is at 1550 nm, from that spectrum alone. The index leaves out the defects' absorption, below the Tauc gap or under 0.25 eV in r²SCAN. A nearly gapless cell's index can be a fifth from the others'.", "check_against_measurements": {"summary": "Against measurements on chalcogenide films and glasses, this method's mean error, and its root-mean-square error in a change, were: density 3% low and 4% (32 cases, and 1 with no value); Young's modulus 14% low and 20% (32 cases); index 7% high and 11% (18 cases); dielectric constant κ 4% high and 24% (8 cases, and 2 with no value); Tauc gap 22% low and 29% (27 cases). Over amorphous materials of all sorts, they were 1% high and 2% for 50 bond lengths, and 1% high and 13% for 53 coordination numbers. Between like materials the Tauc gap did no better than predicting no change. There were too few cases to judge dielectric constant κ. No formation energy or thermal conductivity was compared.", "properties": {"density": {"bar": "met", "least_change_taken_as_resolved": "10%"}, "Young's modulus": {"bar": "missed, with an error in a change of 20%, against a bar of 13% and 44% for predicting no change", "least_change_taken_as_resolved": "22%"}, "refractive index": {"bar": "missed, with an error in a change of 11%, against a bar of 3.5% and 22% for predicting no change", "least_change_taken_as_resolved": "13%"}, "mean bond length": {"bar": "missed, with an error in a change of 2.7% among films, against a bar of 2% and 22% for predicting no change", "least_change_taken_as_resolved": "4%"}, "mean coordination number": {"bar": "missed, with an error in a change of 13% (15% among films), against a bar of 10% and 69% for predicting no change", "least_change_taken_as_resolved": "17%"}}, "failed": {"Tauc gap, between like materials": "an error in a change of 29%, against a bar of 9% and 24% for predicting no change"}}, "atoms_in_the_cell": {"Ge": 21, "P": 8, "Se": 69}, "density_g_per_cm3": 3.953, "youngs_modulus_gpa": 12.983, "mean_coordination": 2.51, "mean_bond_length_angstrom": 2.355, "formation_energy_ev_per_atom": -0.136, "static_dielectric_constant": 7.571, "refractive_index": 2.394, "tauc_gap_ev": 1.772, "bulk_modulus_gpa": 10.051, "shear_modulus_gpa": 5.053, "electronic_dielectric_constant": 5.621, "hse06_gap_between_levels_at_gamma_ev": 1.997, "failures": [], "structure_from_the_learned_potential": {"cubic_cell_side_angstrom": 14.441, "positions_angstrom": {"Ge": [[5.288, 5.441, 2.763], [7.434, 9.87, 7.938], [13.04, 11.337, 4.743], [2.009, 10.054, 3.984], [2.036, 13.667, 10.841], [0.986, 5.125, 6.287], [14.168, 2.846, 4.784], [8.945, 2.675, 7.83], [9.539, 10.853, 10.557], [4.14, 8.515, 1.427], [5.53, 13.836, 0.855], [6.247, 1.919, 2.987], [1.473, 12.445, 6.593], [0.642, 6.928, 11.432], [10.883, 3.95, 10.466], [12.285, 2.243, 2.105], [4.057, 10.008, 6.986], [13.442, 6.138, 9.122], [7.682, 7.701, 1.433], [11.373, 3.711, 13.753], [10.379, 12.265, 3.578]], "P": [[6.879, 4.07, 5.465], [5.488, 4.729, 9.038], [6.032, 3.544, 11.924], [2.342, 8.809, 13.035], [3.674, 1.283, 13.162], [10.703, 9.407, 1.971], [8.648, 13.732, 6.404], [12.698, 12.339, 10.9]], "Se": [[4.212, 3.406, 13.515], [5.161, 2.601, 10.046], [2.532, 8.219, 10.814], [5.377, 0.165, 12.03], [5.193, 0.106, 4.152], [8.682, 4.761, 6.684], [0.075, 7.091, 7.261], [6.765, 5.583, 0.896], [0.328, 5.015, 4.02], [13.585, 12.662, 6.62], [6.455, 6.219, 4.699], [7.786, 11.813, 9.293], [2.438, 10.128, 1.625], [9.719, 2.018, 13.845], [9.229, 11.177, 1.807], [10.816, 10.699, 5.315], [14.231, 13.563, 9.782], [1.027, 1.187, 3.712], [5.733, 12.64, 2.852], [11.129, 13.753, 11.74], [11.707, 11.035, 9.395], [5.696, 5.675, 11.132], [3.505, 8.612, 5.14], [9.313, 8.449, 8.242], [3.238, 0.191, 0.596], [0.11, 3.063, 7.102], [10.874, 0.673, 0.973], [10.701, 5.42, 12.311], [5.91, 12.643, 13.316], [5.444, 11.865, 6.363], [7.223, 10.488, 5.672], [0.497, 12.333, 13.569], [3.351, 5.101, 6.341], [8.442, 8.632, 13.791], [11.385, 5.165, 8.492], [3.697, 13.871, 9.13], [2.261, 12.353, 4.373], [12.479, 2.166, 10.834], [10.752, 8.639, 14.28], [6.137, 9.182, 2.467], [3.469, 5.64, 8.652], [9.268, 14.277, 4.248], [4.33, 3.31, 3.05], [9.093, 8.502, 10.598], [6.969, 1.228, 0.856], [1.004, 7.025, 13.745], [1.825, 1.365, 11.938], [2.038, 10.66, 8.046], [9.488, 7.753, 2.974], [13.378, 2.761, 12.959], [2.462, 11.932, 12.363], [14.224, 9.319, 4.394], [12.613, 12.671, 2.831], [13.107, 7.935, 10.619], [0.447, 4.804, 10.428], [10.435, 13.969, 7.785], [8.715, 3.03, 10.175], [13.483, 10.9, 12.446], [4.517, 8.292, 13.548], [0.157, 1.757, 1.59], [7.364, 1.073, 7.027], [3.23, 6.544, 2.353], [11.139, 1.766, 7.592], [5.413, 8.735, 8.49], [2.257, 0.121, 7.432], [8.108, 3.093, 3.783], [9.852, 11.958, 12.631], [11.93, 2.207, 4.418], [11.764, 4.484, 1.464]]}}, "structure_relaxed_by_dft": {"cubic_cell_side_angstrom": 14.476, "positions_angstrom": {"Ge": [[5.332, 5.229, 2.624], [7.486, 10.077, 7.998], [13.048, 10.667, 4.903], [1.954, 9.811, 3.949], [1.512, 13.834, 10.786], [1.275, 5.174, 6.39], [14.275, 2.935, 4.981], [9.141, 2.628, 7.82], [8.917, 11.215, 10.967], [4.25, 8.357, 1.513], [5.674, 13.469, 0.408], [6.367, 1.664, 2.537], [1.289, 12.021, 6.825], [0.68, 7.373, 11.378], [11.015, 4.303, 10.318], [12.393, 2.823, 2.176], [4.207, 9.946, 6.905], [13.577, 6.447, 9.009], [7.726, 7.599, 1.454], [11.477, 4.172, 13.7], [10.488, 12.05, 3.867]], "P": [[7.044, 3.725, 5.199], [5.732, 5.133, 9.157], [5.91, 3.19, 11.698], [2.681, 9.021, 13.092], [3.613, 1.086, 12.839], [10.782, 9.363, 1.911], [9.09, 13.604, 6.749], [12.344, 12.556, 11.543]], "Se": [[4.043, 3.273, 13.114], [5.282, 2.884, 9.534], [2.826, 8.308, 10.909], [4.96, 0.268, 11.39], [5.238, 14.424, 3.748], [8.852, 4.496, 6.346], [0.397, 7.218, 7.192], [6.788, 5.528, 0.756], [0.829, 4.872, 4.081], [13.624, 11.093, 7.129], [6.579, 5.894, 4.545], [7.335, 12.015, 9.393], [2.6, 10.041, 1.646], [9.617, 2.802, 14.165], [9.383, 11.18, 1.952], [10.747, 10.206, 5.371], [13.769, 13.437, 9.921], [0.742, 1.053, 3.874], [5.861, 12.501, 2.562], [11.282, 13.946, 12.684], [11.183, 11.292, 10.072], [5.979, 5.519, 11.392], [3.401, 8.433, 5.238], [9.395, 8.826, 8.639], [3.414, 14.322, 0.253], [0.2, 3.248, 7.304], [10.78, 1.369, 1.158], [10.819, 5.812, 12.148], [6.293, 11.72, 13.424], [5.469, 11.79, 6.057], [7.451, 10.596, 5.675], [0.698, 12.129, 13.576], [3.624, 5.105, 6.606], [8.301, 8.808, 13.951], [11.49, 5.546, 8.335], [2.827, 0.1, 8.929], [2.003, 12.091, 4.564], [12.479, 2.444, 10.715], [10.646, 8.799, 14.206], [6.207, 8.94, 2.684], [3.584, 5.91, 8.847], [9.417, 14.07, 4.528], [4.439, 3.056, 2.687], [8.683, 8.79, 10.916], [7.072, 0.911, 0.387], [0.826, 7.74, 13.707], [1.444, 1.228, 12.277], [2.613, 10.847, 8.387], [9.626, 7.647, 2.871], [13.313, 3.001, 12.866], [2.34, 11.923, 11.91], [14.226, 8.894, 3.849], [12.791, 12.53, 3.474], [13.345, 8.447, 10.276], [0.324, 5.163, 10.583], [10.917, 14.08, 7.978], [8.826, 3.414, 10.033], [13.416, 10.888, 12.693], [4.587, 7.914, 13.688], [0.176, 2.03, 1.81], [7.672, 0.823, 7.284], [3.274, 6.382, 2.376], [11.397, 1.886, 7.612], [5.61, 8.635, 8.286], [1.15, 14.364, 7.282], [8.227, 2.813, 3.451], [8.616, 12.466, 12.982], [11.956, 2.86, 4.479], [12.325, 5.012, 1.259]]}}, "run_times": ["melt and quench on a learned NEP in LAMMPS, and an anneal on PET-MAD-S 1.6, 6 runs (98 to 102 atoms): 1,120 to 1,250 s each on 4 vCPUs (AMD EPYC).", "r²SCAN+rVV10 relaxation in VASP, 6 runs (98 to 102 atoms): 399 to 2,463 s each on 16 vCPUs (AMD EPYC, Intel Xeon).", "r²SCAN response to a field in VASP, 4 runs (98 to 102 atoms): 1,051 to 2,806 s each on 16 vCPUs (AMD EPYC, Intel Xeon).", "r²SCAN+rVV10 force constants in VASP, 4 runs (98 to 102 atoms): 510 to 868 s each on 16 vCPUs (AMD EPYC, Intel Xeon).", "r²SCAN+rVV10 elastic constants in VASP, 6 runs (98 to 102 atoms): 704 to 1,422 s each on 16 vCPUs (AMD EPYC, Intel Xeon).", "HSE06 levels in VASP, 4 runs (98 to 102 atoms): 136 to 233 s each on 16 vCPUs (AMD EPYC, Intel Xeon).", "r²SCAN optical spectrum in VASP, 4 runs (98 to 102 atoms): 357 to 824 s each on 16 vCPUs (AMD EPYC, Intel Xeon)."]}